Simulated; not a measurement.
{"series": "Pd adatoms at steps of Co", "what_changes": "the step", "about": "These values are gathered from the members' own records, and the series may have further members that aren't given here. A pair of members is compared in the methods that have both. The methods disagree on it if two put it in opposite orders, each by more than any stated margin, and it's otherwise too close to tell if one is within that margin. Signs are counted likewise. A percentage is null where the mean size is within the margin. Agreement between methods doesn't show that they're right.", "quantities": [{"quantity": "barrier for hopping along the step's foot, in eV", "methods_and_checks": ["Plane-wave PAW in the DFT code. Sites and paths were searched on a learned potential that was corrected to each member's first method, and were converged in every semilocal one, while any hybrid's values are single points. The steps lie only four to six rows apart, and wider terraces weren't tried. That, the slab's thinness and its k-mesh can each move a small value by a large part of itself. A barrier for hopping is the highest saddle on the lowest route that was found from the adatom's lowest site to a copy of it, less that site's energy. Against 5 measured barriers along steps, r²SCAN+rVV10's median error is 35% (0.27 eV), and against 10 measured Ehrlich–Schwoebel barriers it is 0.15 eV (120% of their mean size), with 0.68 eV the worst. PBEsol's are 39% and 136%, and RPBE's 30% and 98%. Always guessing the median measured value would err by 18% and 0.05 eV (44%), so both miss our marks. It was noticed afterwards that one measured descent probably counts from a trap at the step's brink. Counted so, r²SCAN+rVV10's median error falls to 0.10 eV (85%), which still misses. Real steps have kinks, at which descent can be easier."], "members": [{"member": "a B step (with a triangular microfacet) of Co(0001)", "note": "Its own record lists a doubt.", "RPBE": 0.32, "r²SCAN+rVV10": 0.289}, {"member": "a B step (with a triangular microfacet) of fcc Co(111)", "note": "Its own record lists a doubt.", "RPBE": 0.261, "r²SCAN+rVV10": 0.215}, {"member": "a close-packed step of fcc Co(100)", "RPBE": 0.225, "r²SCAN+rVV10": 0.272}, {"member": "an A step (with a square microfacet) of Co(0001)", "RPBE": 0.364, "r²SCAN+rVV10": 0.403}, {"member": "an A step (with a square microfacet) of fcc Co(111)", "RPBE": 0.304, "r²SCAN+rVV10": 0.376}], "agreement": {"margin": 0.02, "r²SCAN+rVV10 against RPBE": {"on_each_member's_sign": {"agree": 5, "disagree": 0}, "on_each_pair's_order": {"agree": 7, "disagree": 1, "too_close_to_tell": 2}, "mean_difference": 0.0162, "mean_absolute_difference_as_percent_of_the_mean_size": 15.9, "mean_absolute_difference_in_changes_between_members_as_percent_of_their_mean_size": 93.2}}}, {"quantity": "Ehrlich–Schwoebel barrier, by a hop, in eV", "methods_and_checks": ["Plane-wave PAW in the DFT code. Sites and paths were searched on a learned potential that was corrected to each member's first method, and were converged in every semilocal one, while any hybrid's values are single points. The steps lie only four to six rows apart, and wider terraces weren't tried. That, the slab's thinness and its k-mesh can each move a small value by a large part of itself. An Ehrlich–Schwoebel barrier is the descent's saddle less that of the terrace's hop. Against 5 measured barriers along steps, r²SCAN+rVV10's median error is 35% (0.27 eV), and against 10 measured Ehrlich–Schwoebel barriers it is 0.15 eV (120% of their mean size), with 0.68 eV the worst. PBEsol's are 39% and 136%, and RPBE's 30% and 98%. Always guessing the median measured value would err by 18% and 0.05 eV (44%), so both miss our marks. It was noticed afterwards that one measured descent probably counts from a trap at the step's brink. Counted so, r²SCAN+rVV10's median error falls to 0.10 eV (85%), which still misses. Real steps have kinks, at which descent can be easier."], "members": [{"member": "a B step (with a triangular microfacet) of Co(0001)", "note": "Its own record lists a doubt.", "RPBE": 0.372, "r²SCAN+rVV10": 0.445}, {"member": "a B step (with a triangular microfacet) of fcc Co(111)", "note": "Its own record lists a doubt.", "RPBE": 0.407, "r²SCAN+rVV10": 0.445}, {"member": "a close-packed step of fcc Co(100)", "RPBE": 0.294, "r²SCAN+rVV10": 0.229}, {"member": "an A step (with a square microfacet) of Co(0001)", "RPBE": 0.37, "r²SCAN+rVV10": 0.525}, {"member": "an A step (with a square microfacet) of fcc Co(111)", "RPBE": 0.41, "r²SCAN+rVV10": 0.536}], "agreement": {"margin": 0.02, "r²SCAN+rVV10 against RPBE": {"on_each_member's_sign": {"agree": 5, "disagree": 0}, "on_each_pair's_order": {"agree": 5, "disagree": 1, "too_close_to_tell": 4}, "mean_difference": 0.0654, "mean_absolute_difference_as_percent_of_the_mean_size": 24.7, "mean_absolute_difference_in_changes_between_members_as_percent_of_their_mean_size": 196.3}}}, {"quantity": "Ehrlich–Schwoebel barrier, by exchange, in eV", "methods_and_checks": ["Plane-wave PAW in the DFT code. Sites and paths were searched on a learned potential that was corrected to each member's first method, and were converged in every semilocal one, while any hybrid's values are single points. The steps lie only four to six rows apart, and wider terraces weren't tried. That, the slab's thinness and its k-mesh can each move a small value by a large part of itself. An Ehrlich–Schwoebel barrier is the descent's saddle less that of the terrace's hop. Against 5 measured barriers along steps, r²SCAN+rVV10's median error is 35% (0.27 eV), and against 10 measured Ehrlich–Schwoebel barriers it is 0.15 eV (120% of their mean size), with 0.68 eV the worst. PBEsol's are 39% and 136%, and RPBE's 30% and 98%. Always guessing the median measured value would err by 18% and 0.05 eV (44%), so both miss our marks. It was noticed afterwards that one measured descent probably counts from a trap at the step's brink. Counted so, r²SCAN+rVV10's median error falls to 0.10 eV (85%), which still misses. Real steps have kinks, at which descent can be easier."], "members": [{"member": "a B step (with a triangular microfacet) of Co(0001)", "note": "Its own record lists a doubt.", "RPBE": 0.147, "r²SCAN+rVV10": -0.26}, {"member": "a B step (with a triangular microfacet) of fcc Co(111)", "note": "Its own record lists a doubt.", "RPBE": 0.114, "r²SCAN+rVV10": -0.115}, {"member": "a close-packed step of fcc Co(100)", "RPBE": 0.365, "r²SCAN+rVV10": 0.145}, {"member": "an A step (with a square microfacet) of Co(0001)", "RPBE": 0.233, "r²SCAN+rVV10": -0.022}, {"member": "an A step (with a square microfacet) of fcc Co(111)", "RPBE": 0.204, "r²SCAN+rVV10": 0.061}], "agreement": {"margin": 0.02, "r²SCAN+rVV10 against RPBE": {"on_each_member's_sign": {"agree": 2, "disagree": 3}, "on_each_pair's_order": {"agree": 8, "disagree": 2}, "mean_difference": -0.251, "mean_absolute_difference_as_percent_of_the_mean_size": 118.0, "mean_absolute_difference_in_changes_between_members_as_percent_of_their_mean_size": 95.7}}}, {"quantity": "energy at the step's foot, from the terrace, in eV", "methods_and_checks": ["Plane-wave PAW in the DFT code. Sites and paths were searched on a learned potential that was corrected to each member's first method, and were converged in every semilocal one, while any hybrid's values are single points. The steps lie only four to six rows apart, and wider terraces weren't tried. That, the slab's thinness and its k-mesh can each move a small value by a large part of itself. It is negative where the step's foot binds the adatom more strongly than the terrace does. It wasn't checked against measurements."], "members": [{"member": "a B step (with a triangular microfacet) of Co(0001)", "note": "Its own record lists a doubt.", "RPBE": -0.614, "r²SCAN+rVV10": -0.829}, {"member": "a B step (with a triangular microfacet) of fcc Co(111)", "note": "Its own record lists a doubt.", "RPBE": -0.554, "r²SCAN+rVV10": -0.761}, {"member": "a close-packed step of fcc Co(100)", "RPBE": -0.308, "r²SCAN+rVV10": -0.546}, {"member": "an A step (with a square microfacet) of Co(0001)", "RPBE": -0.754, "r²SCAN+rVV10": -0.846}, {"member": "an A step (with a square microfacet) of fcc Co(111)", "RPBE": -0.69, "r²SCAN+rVV10": -0.852}], "agreement": {"margin": 0.02, "r²SCAN+rVV10 against RPBE": {"on_each_member's_sign": {"agree": 5, "disagree": 0}, "on_each_pair's_order": {"agree": 8, "disagree": 0, "too_close_to_tell": 2}, "mean_difference": -0.183, "mean_absolute_difference_as_percent_of_the_mean_size": 31.3, "mean_absolute_difference_in_changes_between_members_as_percent_of_their_mean_size": 33.6}}}, {"quantity": "adsorption energy at the step's foot, in eV", "methods_and_checks": ["Plane-wave PAW in the DFT code. Sites and paths were searched on a learned potential that was corrected to each member's first method, and were converged in every semilocal one, while any hybrid's values are single points. The steps lie only four to six rows apart, and wider terraces weren't tried. That, the slab's thinness and its k-mesh can each move a small value by a large part of itself. An adsorption energy is from the clean slab and the free atom, and is negative where the atom binds. Against 26 measured adsorption energies of metal atoms, nearly all on metals, r²SCAN+rVV10's median error is 26% (0.53 eV; always guessing the measured median gives 15%), and it binds too strongly in 21. That misses our mark of 10%."], "members": [{"member": "a B step (with a triangular microfacet) of Co(0001)", "note": "Its own record lists a doubt.", "RPBE": -3.447, "r²SCAN+rVV10": -4.698}, {"member": "a B step (with a triangular microfacet) of fcc Co(111)", "note": "Its own record lists a doubt.", "RPBE": -3.409, "r²SCAN+rVV10": -4.678}, {"member": "a close-packed step of fcc Co(100)", "RPBE": -3.518, "r²SCAN+rVV10": -4.67}, {"member": "an A step (with a square microfacet) of Co(0001)", "RPBE": -3.598, "r²SCAN+rVV10": -4.794}, {"member": "an A step (with a square microfacet) of fcc Co(111)", "RPBE": -3.58, "r²SCAN+rVV10": -4.74}], "agreement": {"margin": 0.02, "r²SCAN+rVV10 against RPBE": {"on_each_member's_sign": {"agree": 5, "disagree": 0}, "on_each_pair's_order": {"agree": 6, "disagree": 1, "too_close_to_tell": 3}, "mean_difference": -1.21, "mean_absolute_difference_as_percent_of_the_mean_size": 34.3, "mean_absolute_difference_in_changes_between_members_as_percent_of_their_mean_size": 63.6}}}]}